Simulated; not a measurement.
{"material": "YGa₂ on Ga₂AsP(001)", "family": "metallic compounds on III–V and II–VI semiconductors", "design": {"semiconductor": "Ga2AsP", "face": "(001)", "contact": "YGa2"}, "name": "YGa₂ on Ga₂AsP(001)", "semiconductor": "Ga2AsP", "semiconductor_face": "(001)", "contact": "YGa2", "contact_structure": "relaxed from COD 1523117", "contact_space_group": "P6/mmm", "spin": "none, so any magnetic order is left out", "terminating_element": null, "segregated_element": null, "method": "Periodic cells of alternating semiconductor and contact, each with two interfaces and its own orientation of the contact, which takes the strain. The learned potential PET-MAD chose each cell's endings and arrangement. Our DFT code then relaxed all but the semiconductor's middle in r²SCAN (PAW, 480 eV). A barrier joins r²SCAN's Fermi level to the bulk's HSE06 band edges through the electrostatic potential in that middle, with spin–orbit coupling in the valence edge. It and the interface energy are means of the cell's two interfaces. The interface energy is against the bulk semiconductor and the strained contact, whose strain energy is the learned potential's, at the chemical potentials given, which are in the middle of any range that is left free, and against the pure element for any added atoms. That with no reservoir has each cell at the potentials that favour it least, of those that the two crystals allow with the difference between the two mixed elements held as given. A relaxation has settled once its forces are under 0.12 eV/Å and the next step promises under 0.03 eV, or once they are under 0.35 eV/Å and two steps have gained under 0.03 eV.", "check_against_measurements": {"summary": "This method failed its comparison with measurements on such contacts. Against 47 published barriers of cleanly laid contacts on III–V crystals, nearly all pure metals and two on an antimony-covered face, it was 0.30 eV off (root mean square), and 0.19 eV too low on average. The difference between two contacts on one crystal was 0.22 eV off, which is worse than the 0.17 eV of predicting none, though the difference between two semiconductors under one metal did beat that. These compounds, the ordered alloys and interface energies are unchecked. So these values are this method's, and aren't known to be a real contact's.", "properties": {}}, "notes": ["arsenic's chemical potential is against its layers as r²SCAN relaxed them, which lie much further apart than in grey arsenic", "every interface is clean and at 0 K; the search lets the outer 3 to 4 Å of each crystal mix, which for a reactive metal can take up most or all of the contact, as that may be only 11 Å thick", "the search is short and can miss the lowest arrangement, and the barriers have no image lowering or band bending", "the k-mesh is shifted to leave out the zone's centre, so states at a band's very edge aren't sampled; a negative barrier means that the Fermi level lies in the band, and its size is rough", "VASP supplied the band edges' small steps from the k-mesh to the true extrema, and the spin–orbit shift", "the two mixed elements' chemical potentials differ as the energies of formation of GaAs and GaP do, or as nearly as the contact allows", "Ga₂AsP is an ordered crystal, which stands for the alloy with equal parts"], "caution": "Some of these results are doubtful; see the notes after them.", "electron_barrier_eV": 0.96, "hole_barrier_eV": 0.85, "hse06_band_gap_eV": 1.81, "interface_energy_J_per_m2": 0.27, "interface_energy_with_no_reservoir_J_per_m2": 1.14, "values_are": "means over the cells", "cells_without_a_result": 0, "barrier_standard_error_eV": 0.13, "barrier_standard_error_is": "from these cells' scatter", "chemical_potentials_against_the_elements_eV": {"Ga": -0.44, "As": -0.44, "P": -0.59, "Y": -1.47}, "cells": [{"contact_face": "(10-10)", "contact_strains_percent": [-5.0, -5.9], "area_angstrom2": 61.8, "formula": "As20Ga60P20Y19", "electron_barrier_eV": 1.2, "hole_barrier_eV": 0.61, "interface_energy_J_per_m2": 0.1, "rough_electron_barriers_at_the_semiconductors_upper_and_lower_faces_from_the_field_in_its_middle_eV": [1.06, 1.34], "k_mesh": [4, 4, 1], "largest_force_eV_per_angstrom": 0.042, "relaxation_settled": true, "thickest_mixed_layer_angstrom": 2.4, "contact_atoms": 43, "contact_atoms_over_3.6_angstrom_from_the_semiconductors": 24, "structure_from_the_learned_potential": {"lattice_angstrom": [[7.861, 0.0, 0.0], [0.0, 7.861, 0.0], [-0.086, 1.977, 40.232]], "species": ["Ga", "Ga", "Ga", "Ga", "Ga", "Ga", "Ga", "Ga", "Y", "Y", "Y", "Y", "P", "P", "P", "P", "Ga", "Ga", "Ga", "Ga", "Y", "As", "As", "As", "As", "Ga", "Ga", "Ga", "Ga", "P", "P", "P", "P", "Ga", "Ga", "Ga", "Ga", "As", "As", "As", "As", "Ga", "Ga", "Ga", "Ga", "P", "P", "P", "P", "Ga", "Ga", "Ga", "Ga", "As", "As", "As", "As", "Ga", "Ga", "Ga", "Ga", "P", "P", "P", "P", "Ga", "Ga", "Ga", "Ga", "As", "As", "As", "As", "Ga", "Ga", "Ga", "Ga", "P", "P", "P", "P", "Y", "Y", "Ga", "Ga", "Ga", "Ga", "As", "As", "As", "As", "Y", "Y", "Y", "Y", "Ga", "Ga", "Ga", "Ga", "Ga", "Ga", "Ga", "Ga", "Y", "Y", "Y", "Y", "Ga", "Ga", "Ga", "Ga", "Ga", "Ga", "Ga", "Ga", "Y", "Y", "Y", "Y"], "cartesian_positions_angstrom": [[2.183, 7.851, -17.143], [2.219, 3.919, -17.152], [5.758, 3.914, -17.111], [5.784, 7.848, -17.024], [1.723, 5.878, -15.897], [1.724, 1.96, -15.894], [6.363, 1.994, -15.815], [6.36, 5.839, -15.816], [4.023, 3.92, -14.431], [4.05, 7.852, -14.353], [0.17, 3.92, -14.108], [0.13, 7.849, -14.155], [2.141, 1.938, -13.608], [2.142, 5.905, -13.615], [5.968, 1.981, -13.484], [5.967, 5.864, -13.488], [3.974, 7.869, -11.415], [0.082, 7.869, -11.285], [3.085, 3.928, -11.507], [0.731, 3.929, -11.133], [5.832, 3.927, -11.165], [3.94, 1.978, -9.845], [3.94, 5.883, -9.851], [7.827, 5.907, -9.74], [7.83, 1.957, -9.731], [1.997, 1.984, -8.33], [1.993, 5.875, -8.335], [5.847, 1.946, -8.28], [5.848, 5.91, -8.283], [5.888, -0.003, -6.94], [5.888, 3.929, -6.944], [1.975, 7.861, -6.98], [1.972, 3.93, -6.961], [0.0, 0.0, -5.61], [7.861, 3.931, -5.61], [3.93, 7.862, -5.61], [3.93, 3.931, -5.61], [0.0, 1.965, -4.171], [0.0, 5.896, -4.171], [3.93, 1.965, -4.171], [3.93, 5.896, -4.171], [5.896, 1.965, -2.731], [5.896, 5.896, -2.731], [1.965, 1.965, -2.731], [1.965, 5.896, -2.731], [5.896, 0.0, -1.39], [5.896, 3.931, -1.39], [1.965, 7.862, -1.39], [1.965, 3.931, -1.39], [0.0, 0.0, -0.048], [7.861, 3.931, -0.048], [3.93, 7.862, -0.048], [3.93, 3.931, -0.048], [0.0, 1.965, 1.39], [0.0, 5.896, 1.39], [3.93, 1.965, 1.39], [3.93, 5.896, 1.39], [5.896, 1.965, 2.83], [5.896, 5.896, 2.83], [1.965, 1.965, 2.83], [1.965, 5.896, 2.83], [5.896, 0.0, 4.172], [5.896, 3.931, 4.172], [1.965, 7.862, 4.172], [1.965, 3.931, 4.172], [0.0, 0.0, 5.513], [7.861, 3.931, 5.513], [3.93, 7.862, 5.513], [3.93, 3.931, 5.513], [-0.002, 1.966, 6.984], [-0.001, 5.895, 6.929], [3.929, 1.964, 6.929], [3.928, 5.896, 6.984], [2.027, 1.966, 8.39], [5.958, 5.896, 8.39], [1.9, 5.895, 8.394], [5.83, 1.965, 8.394], [1.964, 0.001, 9.814], [5.898, -0.002, 9.813], [1.966, 3.93, 9.815], [5.895, 3.932, 9.814], [3.926, 5.903, 10.99], [-0.005, 1.974, 10.987], [0.004, 7.098, 11.279], [3.934, 3.165, 11.279], [3.933, 0.774, 11.307], [0.002, 4.706, 11.312], [5.903, 1.966, 13.232], [1.969, 5.897, 13.232], [5.886, 5.898, 13.237], [1.95, 1.967, 13.231], [-0.001, 7.832, 14.272], [3.93, 3.899, 14.266], [-0.0, 3.958, 14.282], [3.931, 0.029, 14.274], [6.002, 1.962, 15.656], [2.107, 5.893, 15.655], [5.792, 5.893, 15.662], [1.895, 1.962, 15.653], [1.923, 7.855, 16.929], [1.919, 3.931, 16.929], [5.88, 7.862, 16.942], [5.884, 3.924, 16.941], [-0.012, 1.961, 18.171], [-0.017, 5.894, 18.143], [3.919, 1.963, 18.13], [3.923, 5.891, 18.165], [1.965, 7.86, 19.351], [1.964, 3.929, 19.351], [5.864, 7.871, 19.374], [5.866, 3.918, 19.374], [1.92, 1.963, 20.654], [1.926, 5.894, 20.652], [5.922, 1.964, 20.72], [5.913, 5.895, 20.674], [-0.012, 3.935, 21.826], [-0.012, 7.853, 21.826], [3.92, 3.917, 21.802], [3.92, 7.872, 21.803]]}, "structure_relaxed_in_r2scan": {"lattice_angstrom": [[7.861, 0.0, 0.0], [0.0, 7.861, 0.0], [-0.099, 1.977, 40.225]], "species": ["Ga", "Ga", "Ga", "Ga", "Ga", "Ga", "Ga", "Ga", "Y", "Y", "Y", "Y", "P", "P", "P", "P", "Ga", "Ga", "Ga", "Ga", "Y", "As", "As", "As", "As", "Ga", "Ga", "Ga", "Ga", "P", "P", "P", "P", "Ga", "Ga", "Ga", "Ga", "As", "As", "As", "As", "Ga", "Ga", "Ga", "Ga", "P", "P", "P", "P", "Ga", "Ga", "Ga", "Ga", "As", "As", "As", "As", "Ga", "Ga", "Ga", "Ga", "P", "P", "P", "P", "Ga", "Ga", "Ga", "Ga", "As", "As", "As", "As", "Ga", "Ga", "Ga", "Ga", "P", "P", "P", "P", "Y", "Y", "Ga", "Ga", "Ga", "Ga", "As", "As", "As", "As", "Y", "Y", "Y", "Y", "Ga", "Ga", "Ga", "Ga", "Ga", "Ga", "Ga", "Ga", "Y", "Y", "Y", "Y", "Ga", "Ga", "Ga", "Ga", "Ga", "Ga", "Ga", "Ga", "Y", "Y", "Y", "Y"], "cartesian_positions_angstrom": [[2.244, 7.85, -17.122], [2.277, 3.918, -17.117], [5.749, 3.918, -17.09], [5.774, 7.849, -17.033], [1.677, 5.882, -15.913], [1.675, 1.956, -15.912], [6.374, 1.984, -15.832], [6.376, 5.854, -15.834], [4.019, 3.92, -14.421], [4.047, 7.85, -14.352], [0.164, 3.919, -14.125], [0.136, 7.851, -14.148], [2.142, 1.944, -13.628], [2.141, 5.896, -13.629], [5.962, 1.974, -13.5], [5.961, 5.866, -13.502], [3.979, 7.857, -11.413], [0.083, 7.859, -11.275], [3.074, 3.926, -11.498], [0.73, 3.927, -11.153], [5.832, 3.924, -11.222], [3.944, 1.981, -9.831], [3.944, 5.872, -9.831], [7.833, 5.889, -9.73], [7.833, 1.965, -9.729], [1.995, 1.968, -8.321], [1.995, 5.888, -8.322], [5.853, 1.95, -8.278], [5.854, 5.905, -8.278], [5.89, -0.003, -6.935], [5.886, 3.928, -6.94], [1.975, 7.859, -6.965], [1.972, 3.929, -6.962], [0.0, 0.0, -5.61], [7.861, 3.931, -5.61], [3.93, 7.862, -5.61], [3.93, 3.931, -5.61], [0.0, 1.965, -4.171], [0.0, 5.896, -4.171], [3.93, 1.965, -4.171], [3.93, 5.896, -4.171], [5.896, 1.965, -2.731], [5.896, 5.896, -2.731], [1.965, 1.965, -2.731], [1.965, 5.896, -2.731], [5.896, 0.0, -1.39], [5.896, 3.931, -1.39], [1.965, 7.862, -1.39], [1.965, 3.931, -1.39], [0.0, 0.0, -0.048], [7.861, 3.931, -0.048], [3.93, 7.862, -0.048], [3.93, 3.931, -0.048], [0.0, 1.965, 1.39], [0.0, 5.896, 1.39], [3.93, 1.965, 1.39], [3.93, 5.896, 1.39], [5.896, 1.965, 2.83], [5.896, 5.896, 2.83], [1.965, 1.965, 2.83], [1.965, 5.896, 2.83], [5.896, 0.0, 4.172], [5.896, 3.931, 4.172], [1.965, 7.862, 4.172], [1.965, 3.931, 4.172], [0.0, 0.0, 5.513], [7.861, 3.931, 5.513], [3.93, 7.862, 5.513], [3.93, 3.931, 5.513], [0.0, 1.965, 6.973], [0.001, 5.896, 6.934], [3.931, 1.966, 6.934], [3.931, 5.896, 6.973], [2.012, 1.966, 8.399], [5.943, 5.896, 8.399], [1.92, 5.896, 8.399], [5.849, 1.966, 8.398], [1.966, -0.0, 9.804], [5.896, -0.0, 9.805], [1.966, 3.93, 9.805], [5.897, 3.93, 9.805], [3.932, 5.899, 11.05], [-0.001, 1.969, 11.051], [0.002, 7.089, 11.266], [3.932, 3.156, 11.262], [3.931, 0.78, 11.265], [0.001, 4.711, 11.27], [5.912, 1.967, 13.256], [1.983, 5.897, 13.246], [5.877, 5.898, 13.252], [1.947, 1.967, 13.245], [0.003, 7.844, 14.306], [3.932, 3.913, 14.301], [0.003, 3.95, 14.307], [3.932, 0.02, 14.302], [5.978, 1.966, 15.673], [2.05, 5.896, 15.663], [5.841, 5.896, 15.672], [1.908, 1.966, 15.664], [1.945, 7.86, 16.933], [1.944, 3.932, 16.933], [5.883, 7.862, 16.948], [5.883, 3.93, 16.948], [-0.01, 1.966, 18.184], [-0.012, 5.896, 18.148], [3.917, 1.965, 18.152], [3.92, 5.896, 18.19], [1.97, 7.86, 19.34], [1.971, 3.932, 19.34], [5.871, 7.867, 19.359], [5.87, 3.924, 19.359], [1.916, 1.965, 20.658], [1.917, 5.896, 20.664], [5.927, 1.965, 20.709], [5.924, 5.896, 20.682], [-0.006, 3.929, 21.792], [-0.006, 7.862, 21.791], [3.918, 3.922, 21.763], [3.918, 7.87, 21.763]]}}, {"contact_face": "(10-10)", "contact_strains_percent": [-5.0, -5.9], "area_angstrom2": 77.2, "formula": "As26Ga75P24Y20", "electron_barrier_eV": 1.17, "hole_barrier_eV": 0.64, "interface_energy_J_per_m2": 0.17, "k_mesh": [4, 4, 1], "largest_force_eV_per_angstrom": 0.028, "relaxation_settled": true, "thickest_mixed_layer_angstrom": 0.0, "contact_atoms": 50, "contact_atoms_over_3.6_angstrom_from_the_semiconductors": 30, "structure_from_the_learned_potential": {"lattice_angstrom": [[-7.861, 3.931, 0.0], [-3.93, -7.861, 0.0], [2.7, 1.666, 39.525]], "species": ["Ga", "Ga", "Ga", "Ga", "Ga", "Ga", "Ga", "Ga", "Ga", "Ga", "Y", "Y", "Y", "Y", "P", "Y", "P", "P", "P", "As", "Ga", "Ga", "Ga", "Ga", "Ga", "As", "As", "As", "As", "As", "Ga", "Ga", "Ga", "Ga", "Ga", "P", "P", "P", "P", "P", "Ga", "Ga", "Ga", "Ga", "Ga", "As", "As", "As", "As", "As", "Ga", "Ga", "Ga", "Ga", "Ga", "P", "P", "P", "P", "P", "Ga", "Ga", "Ga", "Ga", "Ga", "As", "As", "As", "As", "As", "Ga", "Ga", "Ga", "Ga", "Ga", "P", "P", "P", "P", "P", "Ga", "Ga", "Ga", "Ga", "Ga", "As", "As", "As", "As", "As", "Ga", "Ga", "Ga", "Ga", "Ga", "P", "P", "P", "P", "P", "Ga", "Ga", "Ga", "Ga", "Ga", "As", "As", "As", "As", "As", "Y", "Y", "Y", "Y", "Y", "Ga", "Ga", "Ga", "Ga", "Ga", "Ga", "Ga", "Ga", "Ga", "Ga", "Y", "Y", "Y", "Y", "Y", "Ga", "Ga", "Ga", "Ga", "Ga", "Ga", "Ga", "Ga", "Ga", "Ga", "Y", "Y", "Y", "Y", "Y"], "cartesian_positions_angstrom": [[-6.818, -0.282, -16.733], [-4.642, -3.627, -16.654], [-4.067, 1.864, -16.613], [-10.353, -3.007, -16.618], [-1.382, -1.28, -16.555], [-6.237, -2.23, -15.505], [-8.549, 0.595, -15.378], [-3.034, -4.932, -15.408], [-8.56, -3.969, -15.365], [-2.705, 0.339, -15.386], [-7.747, 3.856, -14.02], [-5.48, 0.682, -14.014], [-6.103, -4.826, -13.954], [-3.077, -2.33, -13.922], [-5.741, -2.018, -13.276], [-8.476, -1.709, -13.104], [-8.182, 1.166, -13.122], [-8.919, -4.505, -13.063], [-2.673, 0.366, -12.991], [-3.416, -5.207, -12.991], [-7.851, 3.917, -11.206], [-4.362, 0.114, -11.112], [-6.951, 0.281, -11.111], [-7.294, -4.096, -11.101], [-4.725, -4.119, -11.065], [-7.858, -1.898, -10.024], [-3.938, -2.017, -9.945], [-7.805, 2.004, -9.652], [-3.983, -5.954, -9.654], [-7.852, -5.902, -9.595], [-5.886, -1.956, -8.416], [-9.792, -1.926, -8.375], [-2.001, -2.027, -8.356], [-5.899, 2.018, -8.185], [-5.885, -5.945, -8.18], [-9.805, -3.857, -6.948], [-1.962, -3.944, -6.976], [-5.906, -3.897, -6.978], [-5.896, -0.028, -6.976], [-1.98, -0.077, -6.946], [-7.861, -3.931, -5.61], [-7.861, 0.0, -5.61], [-3.93, -3.931, -5.61], [-3.93, 0.0, -5.61], [0.0, 0.0, -5.61], [-7.861, -1.965, -4.171], [-7.861, 1.965, -4.171], [-3.93, -1.965, -4.171], [-3.93, 1.965, -4.171], [-3.93, -5.896, -4.171], [-9.826, -1.965, -2.731], [-1.965, -1.965, -2.731], [-5.896, -1.965, -2.731], [-5.896, 1.965, -2.731], [-5.896, -5.896, -2.731], [-9.826, -3.931, -1.39], [-1.965, -3.931, -1.39], [-5.896, -3.931, -1.39], [-5.896, 0.0, -1.39], [-1.965, 0.0, -1.39], [-7.861, -3.931, -0.048], [-7.861, 0.0, -0.048], [-3.93, -3.931, -0.048], [-3.93, 0.0, -0.048], [0.0, 0.0, -0.048], [-7.861, -1.965, 1.39], [-7.861, 1.965, 1.39], [-3.93, -1.965, 1.39], [-3.93, 1.965, 1.39], [-3.93, -5.896, 1.39], [-9.826, -1.965, 2.83], [-1.965, -1.965, 2.83], [-5.896, -1.965, 2.83], [-5.896, 1.965, 2.83], [-5.896, -5.896, 2.83], [-9.826, -3.931, 4.172], [-1.965, -3.931, 4.172], [-5.896, -3.931, 4.172], [-5.896, 0.0, 4.172], [-1.965, 0.0, 4.172], [-7.861, -3.931, 5.513], [-7.861, 0.0, 5.513], [-3.93, -3.931, 5.513], [-3.93, 0.0, 5.513], [0.0, 0.0, 5.513], [-7.942, -1.956, 6.943], [-7.875, 1.964, 6.951], [-3.919, -1.965, 6.952], [-3.851, 1.954, 6.941], [-3.931, -5.897, 6.98], [-5.959, -1.975, 8.284], [-5.834, 1.976, 8.282], [-1.966, -1.964, 8.43], [-9.871, -1.93, 8.471], [-5.852, -5.928, 8.468], [-5.9, 0.001, 9.596], [-9.789, -3.975, 9.68], [-5.932, -3.887, 9.682], [-1.917, -0.043, 9.896], [-2.015, -3.884, 9.9], [-4.028, -0.536, 10.95], [-7.767, 0.546, 10.961], [-7.705, 3.155, 11.001], [-4.085, -3.157, 11.006], [-7.861, -3.929, 11.16], [-7.44, -1.213, 12.894], [-4.335, 1.229, 12.897], [-10.598, -3.445, 13.008], [-5.111, -4.407, 13.032], [-1.949, -1.952, 13.158], [-4.692, -1.609, 13.87], [-7.095, 1.638, 13.924], [-7.852, -3.922, 14.03], [-10.153, -0.8, 14.045], [-1.612, 0.796, 14.087], [-7.275, -1.005, 15.355], [-4.502, 1.003, 15.354], [-10.75, -3.63, 15.429], [-4.868, -4.144, 15.445], [-2.083, -2.042, 15.517], [-9.306, -5.053, 16.616], [-6.406, -2.803, 16.626], [-3.952, -5.905, 16.712], [-3.067, -0.288, 16.709], [-8.635, 0.361, 16.714], [-9.049, -2.354, 17.916], [-3.533, -3.131, 17.965], [-5.884, 0.011, 17.942], [-8.24, 3.134, 17.923], [-6.664, -5.477, 17.923], [-3.924, -5.895, 19.144], [-6.287, -2.734, 19.086], [-8.652, 0.367, 19.136], [-3.128, -0.373, 19.126], [-9.442, -5.088, 19.073], [-10.611, -3.528, 20.465], [-5.096, -4.306, 20.44], [-7.431, -1.155, 20.457], [-1.934, -1.95, 20.427], [-4.328, 1.201, 20.39], [-7.867, -3.898, 21.481], [-10.236, -0.772, 21.657], [-4.693, -1.575, 21.518], [-7.059, 1.593, 21.529], [-5.469, -7.072, 21.636]]}, "structure_relaxed_in_r2scan": {"lattice_angstrom": [[-7.861, 3.931, 0.0], [-3.93, -7.861, 0.0], [2.653, 1.642, 39.425]], "species": ["Ga", "Ga", "Ga", "Ga", "Ga", "Ga", "Ga", "Ga", "Ga", "Ga", "Y", "Y", "Y", "Y", "P", "Y", "P", "P", "P", "As", "Ga", "Ga", "Ga", "Ga", "Ga", "As", "As", "As", "As", "As", "Ga", "Ga", "Ga", "Ga", "Ga", "P", "P", "P", "P", "P", "Ga", "Ga", "Ga", "Ga", "Ga", "As", "As", "As", "As", "As", "Ga", "Ga", "Ga", "Ga", "Ga", "P", "P", "P", "P", "P", "Ga", "Ga", "Ga", "Ga", "Ga", "As", "As", "As", "As", "As", "Ga", "Ga", "Ga", "Ga", "Ga", "P", "P", "P", "P", "P", "Ga", "Ga", "Ga", "Ga", "Ga", "As", "As", "As", "As", "As", "Ga", "Ga", "Ga", "Ga", "Ga", "P", "P", "P", "P", "P", "Ga", "Ga", "Ga", "Ga", "Ga", "As", "As", "As", "As", "As", "Y", "Y", "Y", "Y", "Y", "Ga", "Ga", "Ga", "Ga", "Ga", "Ga", "Ga", "Ga", "Ga", "Ga", "Y", "Y", "Y", "Y", "Y", "Ga", "Ga", "Ga", "Ga", "Ga", "Ga", "Ga", "Ga", "Ga", "Ga", "Y", "Y", "Y", "Y", "Y"], "cartesian_positions_angstrom": [[-6.819, -0.319, -16.665], [-4.579, -3.582, -16.648], [-3.952, 1.853, -16.608], [-10.248, -2.934, -16.565], [-1.438, -1.232, -16.569], [-5.984, -2.147, -15.452], [-8.372, 0.866, -15.374], [-3.244, -5.02, -15.351], [-8.638, -4.156, -15.329], [-2.645, 0.38, -15.316], [-7.747, 3.869, -14.001], [-5.451, 0.738, -14.0], [-6.111, -4.796, -13.919], [-3.064, -2.331, -13.936], [-5.765, -1.991, -13.189], [-8.5, -1.64, -13.729], [-8.169, 1.185, -13.075], [-8.937, -4.42, -12.995], [-2.673, 0.375, -12.948], [-3.371, -5.167, -12.922], [-7.845, 3.921, -11.176], [-4.387, 0.079, -11.109], [-6.996, 0.211, -11.129], [-7.339, -4.04, -11.103], [-4.749, -4.114, -11.042], [-7.835, -1.891, -9.964], [-3.946, -2.03, -9.898], [-7.808, 1.988, -9.652], [-3.994, -5.957, -9.623], [-7.856, -5.904, -9.616], [-5.901, -1.96, -8.37], [-9.783, -1.921, -8.369], [-1.996, -2.029, -8.349], [-5.891, 2.019, -8.192], [-5.909, -5.956, -8.169], [-9.806, -3.86, -6.943], [-1.963, -3.943, -6.964], [-5.904, -3.911, -6.954], [-5.893, -0.015, -6.955], [-1.98, -0.082, -6.934], [-7.861, -3.931, -5.61], [-7.861, 0.0, -5.61], [-3.93, -3.931, -5.61], [-3.93, 0.0, -5.61], [0.0, 0.0, -5.61], [-7.861, -1.965, -4.171], [-7.861, 1.965, -4.171], [-3.93, -1.965, -4.171], [-3.93, 1.965, -4.171], [-3.93, -5.896, -4.171], [-9.826, -1.965, -2.731], [-1.965, -1.965, -2.731], [-5.896, -1.965, -2.731], [-5.896, 1.965, -2.731], [-5.896, -5.896, -2.731], [-9.826, -3.931, -1.39], [-1.965, -3.931, -1.39], [-5.896, -3.931, -1.39], [-5.896, 0.0, -1.39], [-1.965, 0.0, -1.39], [-7.861, -3.931, -0.048], [-7.861, 0.0, -0.048], [-3.93, -3.931, -0.048], [-3.93, 0.0, -0.048], [0.0, 0.0, -0.048], [-7.861, -1.965, 1.39], [-7.861, 1.965, 1.39], [-3.93, -1.965, 1.39], [-3.93, 1.965, 1.39], [-3.93, -5.896, 1.39], [-9.826, -1.965, 2.83], [-1.965, -1.965, 2.83], [-5.896, -1.965, 2.83], [-5.896, 1.965, 2.83], [-5.896, -5.896, 2.83], [-9.826, -3.931, 4.172], [-1.965, -3.931, 4.172], [-5.896, -3.931, 4.172], [-5.896, 0.0, 4.172], [-1.965, 0.0, 4.172], [-7.861, -3.931, 5.513], [-7.861, 0.0, 5.513], [-3.93, -3.931, 5.513], [-3.93, 0.0, 5.513], [0.0, 0.0, 5.513], [-7.948, -1.954, 6.94], [-7.864, 1.963, 6.945], [-3.926, -1.962, 6.946], [-3.842, 1.954, 6.941], [-3.929, -5.896, 6.974], [-5.962, -1.965, 8.287], [-5.828, 1.967, 8.287], [-1.964, -1.965, 8.416], [-9.876, -1.928, 8.479], [-5.843, -5.93, 8.479], [-5.895, 0.001, 9.606], [-9.781, -3.985, 9.673], [-5.937, -3.874, 9.673], [-1.908, -0.054, 9.886], [-2.019, -3.874, 9.888], [-4.016, -0.527, 10.964], [-7.773, 0.534, 10.964], [-7.696, 3.162, 11.003], [-4.092, -3.154, 11.002], [-7.858, -3.927, 11.139], [-7.468, -1.203, 12.891], [-4.311, 1.216, 12.886], [-10.601, -3.434, 13.013], [-5.113, -4.409, 13.018], [-1.961, -1.96, 13.138], [-4.696, -1.629, 13.905], [-7.084, 1.646, 13.904], [-7.859, -3.921, 14.008], [-10.174, -0.777, 14.108], [-1.604, 0.793, 14.105], [-7.236, -0.961, 15.352], [-4.547, 0.974, 15.347], [-10.765, -3.661, 15.433], [-4.944, -4.182, 15.438], [-1.952, -1.953, 15.516], [-9.267, -5.033, 16.614], [-6.436, -2.808, 16.623], [-3.922, -5.886, 16.699], [-3.084, -0.286, 16.702], [-8.689, 0.31, 16.708], [-9.048, -2.356, 17.939], [-3.527, -3.126, 17.927], [-5.888, 0.016, 17.934], [-8.25, 3.142, 17.925], [-6.659, -5.481, 17.932], [-3.92, -5.886, 19.1], [-6.269, -2.726, 19.056], [-8.631, 0.387, 19.106], [-3.138, -0.375, 19.093], [-9.45, -5.1, 19.042], [-10.611, -3.532, 20.425], [-5.085, -4.295, 20.413], [-7.438, -1.163, 20.432], [-1.96, -1.965, 20.38], [-4.335, 1.2, 20.372], [-7.868, -3.907, 21.507], [-10.218, -0.774, 21.621], [-4.702, -1.554, 21.518], [-7.067, 1.579, 21.525], [-5.481, -7.068, 21.55]]}}, {"contact_face": "(10-11)", "contact_strains_percent": [6.8, -5.4], "area_angstrom2": 46.3, "formula": "As15Ga43P16Y12", "electron_barrier_eV": 0.7, "hole_barrier_eV": 1.1, "interface_energy_J_per_m2": 0.35, "rough_electron_barriers_at_the_semiconductors_upper_and_lower_faces_from_the_field_in_its_middle_eV": [1.11, 0.3], "k_mesh": [6, 4, 1], "largest_force_eV_per_angstrom": 0.078, "relaxation_settled": true, "thickest_mixed_layer_angstrom": 2.2, "contact_atoms": 28, "contact_atoms_over_3.6_angstrom_from_the_semiconductors": 15, "structure_from_the_learned_potential": {"lattice_angstrom": [[3.93, 3.931, 0.0], [-7.861, 3.931, 0.0], [-3.083, 2.007, 40.594]], "species": ["Y", "Y", "Ga", "Ga", "Ga", "Ga", "Y", "Y", "Y", "P", "P", "P", "Ga", "Ga", "Ga", "As", "As", "As", "Ga", "Ga", "Ga", "P", "P", "P", "Ga", "Ga", "Ga", "As", "As", "As", "Ga", "Ga", "Ga", "P", "P", "P", "Ga", "Ga", "Ga", "As", "As", "As", "Ga", "Ga", "Ga", "P", "P", "P", "Ga", "Ga", "Ga", "As", "As", "As", "Ga", "Ga", "Ga", "P", "P", "P", "Ga", "Ga", "Ga", "As", "As", "As", "Y", "Y", "Y", "Ga", "P", "Ga", "Ga", "Ga", "Y", "Y", "Ga", "Ga", "Ga", "Ga", "Y", "Y", "Ga", "Ga", "Ga", "Ga"], "cartesian_positions_angstrom": [[-1.594, 5.866, -17.283], [0.424, 1.86, -17.223], [1.264, 4.632, -16.637], [-4.292, 4.634, -16.537], [-1.113, 3.673, -15.482], [-6.275, 3.951, -15.192], [-3.934, 2.008, -13.928], [-3.922, 5.878, -13.848], [0.02, 1.918, -13.46], [-2.01, 3.959, -12.8], [1.962, 3.922, -12.78], [-5.803, 3.9, -12.665], [-0.001, 3.985, -11.217], [-3.841, 3.932, -11.172], [-3.97, 7.79, -11.181], [-0.006, 1.966, -9.813], [-3.932, 1.968, -9.746], [-3.931, 5.879, -9.724], [-1.959, 1.951, -8.307], [1.947, 1.971, -8.306], [-1.964, 5.9, -8.276], [-5.898, 3.939, -6.974], [1.965, 3.927, -6.977], [-1.962, 3.918, -6.979], [-3.93, 3.931, -5.61], [0.0, 0.0, -5.61], [0.0, 3.931, -5.61], [-3.93, 5.896, -4.171], [0.0, 1.965, -4.171], [0.0, 5.896, -4.171], [-5.896, 5.896, -2.731], [-1.965, 1.965, -2.731], [-1.965, 5.896, -2.731], [-5.896, 3.931, -1.39], [1.965, 3.931, -1.39], [-1.965, 3.931, -1.39], [-3.93, 3.931, -0.048], [0.0, 0.0, -0.048], [0.0, 3.931, -0.048], [-3.93, 5.896, 1.39], [0.0, 1.965, 1.39], [0.0, 5.896, 1.39], [-5.896, 5.896, 2.83], [-1.965, 1.965, 2.83], [-1.965, 5.896, 2.83], [-5.896, 3.931, 4.172], [1.965, 3.931, 4.172], [-1.965, 3.931, 4.172], [-3.93, 3.931, 5.513], [0.0, 0.0, 5.513], [0.0, 3.931, 5.513], [-3.938, 5.899, 6.944], [0.006, 1.964, 6.946], [-0.0, 5.894, 6.973], [1.964, 1.974, 8.386], [-1.998, 5.864, 8.391], [-1.932, 2.004, 8.397], [-5.825, 3.92, 9.742], [1.897, 3.956, 9.75], [-1.974, 3.938, 9.807], [-3.925, 7.79, 10.867], [-3.894, 3.186, 11.071], [-0.052, 4.59, 11.112], [-3.86, 7.73, 13.202], [-0.071, 3.892, 13.474], [-3.882, 3.865, 13.55], [-5.904, 5.861, 13.979], [-1.896, 1.779, 14.228], [-1.945, 5.89, 14.439], [-3.182, 3.73, 16.158], [2.298, 3.607, 16.187], [-7.223, 4.406, 16.25], [-5.233, 3.016, 17.478], [0.551, 2.77, 17.54], [-4.119, 5.868, 18.023], [-2.211, 1.659, 18.057], [-1.078, 4.585, 18.382], [-6.632, 4.672, 18.925], [3.217, 3.965, 20.228], [-2.585, 3.938, 20.203], [0.455, 2.886, 20.847], [-5.318, 2.733, 20.768], [-2.306, 1.715, 21.264], [-4.182, 5.636, 21.207], [-5.768, 4.995, 22.978], [0.06, 5.024, 23.103]]}, "structure_relaxed_in_r2scan": {"lattice_angstrom": [[3.93, 3.931, 0.0], [-7.861, 3.931, 0.0], [-3.269, 1.743, 40.532]], "species": ["Y", "Y", "Ga", "Ga", "Ga", "Ga", "Y", "Y", "Y", "P", "P", "P", "Ga", "Ga", "Ga", "As", "As", "As", "Ga", "Ga", "Ga", "P", "P", "P", "Ga", "Ga", "Ga", "As", "As", "As", "Ga", "Ga", "Ga", "P", "P", "P", "Ga", "Ga", "Ga", "As", "As", "As", "Ga", "Ga", "Ga", "P", "P", "P", "Ga", "Ga", "Ga", "As", "As", "As", "Ga", "Ga", "Ga", "P", "P", "P", "Ga", "Ga", "Ga", "As", "As", "As", "Y", "Y", "Y", "Ga", "P", "Ga", "Ga", "Ga", "Y", "Y", "Ga", "Ga", "Ga", "Ga", "Y", "Y", "Ga", "Ga", "Ga", "Ga"], "cartesian_positions_angstrom": [[-1.35, 5.995, -17.189], [0.608, 2.375, -17.052], [1.635, 5.134, -16.32], [-4.269, 4.838, -16.606], [-1.593, 3.681, -15.35], [-6.26, 4.078, -15.238], [-3.989, 1.83, -13.772], [-3.903, 5.833, -13.838], [-0.063, 1.866, -13.478], [-2.104, 3.854, -12.809], [1.975, 3.826, -12.729], [-5.86, 3.831, -12.689], [0.027, 3.92, -11.211], [-3.953, 3.877, -11.195], [-3.955, 7.738, -11.196], [-0.012, 1.914, -9.803], [-3.942, 1.927, -9.741], [-3.925, 5.829, -9.727], [-1.962, 1.934, -8.312], [1.949, 1.945, -8.314], [-1.965, 5.87, -8.278], [-5.899, 3.918, -6.964], [1.964, 3.909, -6.968], [-1.964, 3.9, -6.962], [-3.93, 3.931, -5.61], [0.0, 0.0, -5.61], [0.0, 3.931, -5.61], [-3.93, 5.896, -4.171], [0.0, 1.965, -4.171], [0.0, 5.896, -4.171], [-5.896, 5.896, -2.731], [-1.965, 1.965, -2.731], [-1.965, 5.896, -2.731], [-5.896, 3.931, -1.39], [1.965, 3.931, -1.39], [-1.965, 3.931, -1.39], [-3.93, 3.931, -0.048], [0.0, 0.0, -0.048], [0.0, 3.931, -0.048], [-3.93, 5.896, 1.39], [0.0, 1.965, 1.39], [0.0, 5.896, 1.39], [-5.896, 5.896, 2.83], [-1.965, 1.965, 2.83], [-1.965, 5.896, 2.83], [-5.896, 3.931, 4.172], [1.965, 3.931, 4.172], [-1.965, 3.931, 4.172], [-3.93, 3.931, 5.513], [0.0, 0.0, 5.513], [0.0, 3.931, 5.513], [-3.938, 5.901, 6.933], [0.012, 1.963, 6.934], [0.004, 5.894, 6.962], [1.967, 1.97, 8.382], [-1.996, 5.862, 8.386], [-1.926, 2.0, 8.39], [-5.82, 3.919, 9.717], [1.905, 3.951, 9.72], [-1.973, 3.932, 9.781], [-3.919, 7.761, 10.841], [-3.892, 3.181, 11.052], [-0.044, 4.568, 11.076], [-3.812, 7.698, 13.168], [-0.008, 3.862, 13.418], [-3.812, 3.837, 13.522], [-5.842, 5.821, 14.007], [-1.851, 1.752, 14.252], [-1.899, 5.861, 14.403], [-3.206, 3.728, 16.196], [2.292, 3.6, 16.197], [-7.259, 4.465, 16.265], [-5.273, 3.048, 17.492], [0.53, 2.809, 17.569], [-4.158, 5.893, 18.049], [-2.244, 1.651, 18.102], [-1.199, 4.575, 18.337], [-6.696, 4.688, 18.882], [3.253, 4.027, 20.311], [-2.481, 3.993, 20.37], [0.424, 2.93, 20.879], [-5.301, 2.792, 20.818], [-2.393, 1.702, 21.257], [-4.162, 5.674, 21.179], [-5.867, 5.006, 22.77], [0.196, 5.148, 23.351]]}}, {"contact_face": "(10-10)", "contact_strains_percent": [6.2, 5.3], "area_angstrom2": 77.2, "formula": "As24Ga77P25Y23", "electron_barrier_eV": 0.78, "hole_barrier_eV": 1.03, "interface_energy_J_per_m2": 0.46, "rough_electron_barriers_at_the_semiconductors_upper_and_lower_faces_from_the_field_in_its_middle_eV": [0.66, 0.89], "k_mesh": [4, 4, 1], "largest_force_eV_per_angstrom": 0.055, "relaxation_settled": true, "thickest_mixed_layer_angstrom": 2.2, "contact_atoms": 55, "contact_atoms_over_3.6_angstrom_from_the_semiconductors": 36, "structure_from_the_learned_potential": {"lattice_angstrom": [[-7.861, 3.931, 0.0], [-3.93, -7.861, 0.0], [-1.573, -3.536, 42.332]], "species": ["Ga", "Ga", "Ga", "Ga", "Ga", "Ga", "Ga", "Ga", "Y", "Y", "Y", "Y", "P", "P", "P", "P", "P", "Ga", "Ga", "Ga", "Ga", "Y", "Ga", "As", "As", "As", "As", "As", "Ga", "Ga", "Ga", "Ga", "Ga", "P", "P", "P", "P", "P", "Ga", "Ga", "Ga", "Ga", "Ga", "As", "As", "As", "As", "As", "Ga", "Ga", "Ga", "Ga", "Ga", "P", "P", "P", "P", "P", "Ga", "Ga", "Ga", "Ga", "Ga", "As", "As", "As", "As", "As", "Ga", "Ga", "Ga", "Ga", "Ga", "P", "P", "P", "P", "P", "Ga", "Ga", "Ga", "Ga", "Ga", "As", "As", "As", "As", "As", "Ga", "Ga", "Ga", "Ga", "Ga", "P", "P", "P", "P", "P", "Y", "Y", "Ga", "Ga", "Ga", "Ga", "Ga", "As", "As", "As", "As", "Y", "Y", "Y", "Y", "Ga", "Ga", "Ga", "Ga", "Ga", "Ga", "Ga", "Ga", "Y", "Y", "Y", "Y", "Ga", "Ga", "Ga", "Ga", "Ga", "Ga", "Ga", "Ga", "Y", "Y", "Y", "Y", "Ga", "Ga", "Ga", "Ga", "Ga", "Ga", "Ga", "Ga", "Y", "Y", "Y", "Y"], "cartesian_positions_angstrom": [[-2.748, -3.486, -16.603], [-8.628, -5.369, -16.468], [-6.558, -1.427, -16.385], [-4.66, -7.448, -16.386], [-8.082, -3.173, -15.363], [-2.226, -1.369, -15.437], [-4.164, -5.191, -15.434], [-6.072, 0.832, -15.17], [-8.796, -0.327, -14.393], [-6.927, -6.314, -14.27], [-4.815, -2.503, -14.112], [-10.739, -3.947, -14.024], [-7.311, -3.721, -13.153], [-3.316, -5.169, -13.239], [-2.071, -1.968, -13.154], [-5.28, 0.048, -12.924], [-1.52, 0.023, -12.364], [-5.348, -5.018, -11.747], [-7.364, -0.089, -11.737], [-8.691, -3.848, -11.215], [-3.648, 0.101, -11.101], [-2.211, -3.914, -11.006], [-11.32, -3.989, -10.915], [-7.931, -1.923, -9.856], [-3.968, -1.994, -9.878], [-7.867, -5.752, -9.795], [-7.824, 1.777, -9.806], [-3.915, -5.871, -9.66], [-5.916, -1.967, -8.373], [-2.009, -1.923, -8.331], [-5.884, 1.873, -8.311], [-5.921, -5.848, -8.282], [-9.781, -1.963, -8.206], [-9.822, -3.979, -6.966], [-1.966, -3.892, -6.942], [-5.898, -3.897, -6.965], [-5.894, -0.045, -6.958], [-1.969, 0.019, -6.98], [-7.861, -3.931, -5.61], [-7.861, 0.0, -5.61], [-3.93, -3.931, -5.61], [-3.93, 0.0, -5.61], [0.0, 0.0, -5.61], [-7.861, -1.965, -4.171], [-7.861, 1.965, -4.171], [-3.93, -1.965, -4.171], [-3.93, 1.965, -4.171], [-3.93, -5.896, -4.171], [-9.826, -1.965, -2.731], [-1.965, -1.965, -2.731], [-5.896, -1.965, -2.731], [-5.896, 1.965, -2.731], [-5.896, -5.896, -2.731], [-9.826, -3.931, -1.39], [-1.965, -3.931, -1.39], [-5.896, -3.931, -1.39], [-5.896, 0.0, -1.39], [-1.965, 0.0, -1.39], [-7.861, -3.931, -0.048], [-7.861, 0.0, -0.048], [-3.93, -3.931, -0.048], [-3.93, 0.0, -0.048], [0.0, 0.0, -0.048], [-7.861, -1.965, 1.39], [-7.861, 1.965, 1.39], [-3.93, -1.965, 1.39], [-3.93, 1.965, 1.39], [-3.93, -5.896, 1.39], [-9.826, -1.965, 2.83], [-1.965, -1.965, 2.83], [-5.896, -1.965, 2.83], [-5.896, 1.965, 2.83], [-5.896, -5.896, 2.83], [-9.826, -3.931, 4.172], [-1.965, -3.931, 4.172], [-5.896, -3.931, 4.172], [-5.896, 0.0, 4.172], [-1.965, 0.0, 4.172], [-7.861, -3.931, 5.513], [-7.861, 0.0, 5.513], [-3.93, -3.931, 5.513], [-3.93, 0.0, 5.513], [0.0, 0.0, 5.513], [-7.85, -1.958, 6.99], [-7.886, 1.956, 6.959], [-3.994, -1.96, 6.932], [-3.946, 1.964, 6.957], [-3.843, -5.902, 6.971], [-5.864, -5.913, 8.29], [-2.059, -2.007, 8.335], [-5.906, 2.025, 8.39], [-5.909, -1.969, 8.44], [-9.733, -1.963, 8.497], [-1.866, -0.017, 9.687], [-5.855, -3.983, 9.753], [-5.846, 0.026, 9.801], [-9.792, -4.015, 9.958], [-2.037, -3.81, 9.951], [-3.921, -5.974, 10.835], [-7.916, 1.978, 10.874], [-4.063, -2.71, 11.07], [-3.78, 0.345, 11.096], [-7.725, -4.689, 11.131], [-7.176, -0.709, 11.757], [-7.336, -2.953, 12.892], [-4.75, -4.28, 13.033], [-1.628, -0.769, 13.06], [-5.892, 1.23, 13.127], [-9.982, -1.761, 13.116], [-6.952, -5.958, 13.924], [-4.594, -1.574, 14.023], [-8.51, 0.33, 14.322], [-10.745, -4.126, 14.391], [-3.531, -4.937, 15.162], [-7.376, -2.97, 15.35], [-1.636, -0.96, 15.524], [-5.578, 0.994, 15.555], [-3.003, -2.824, 16.433], [-4.922, -6.605, 16.455], [-8.768, -4.671, 16.524], [-6.892, -0.87, 16.549], [-9.609, -1.894, 17.734], [-7.618, 2.055, 17.758], [-5.681, -3.844, 17.791], [-3.683, 0.078, 17.702], [-2.535, -2.981, 18.83], [-4.492, -6.858, 18.863], [-6.417, -1.014, 18.919], [-8.392, -4.933, 18.901], [-3.823, -4.749, 20.021], [-1.874, -0.845, 19.963], [-7.776, -2.79, 20.013], [-5.795, 1.137, 20.015], [-10.507, -3.868, 21.192], [-8.56, 0.051, 21.177], [-6.593, -5.852, 21.184], [-4.603, -1.908, 21.225], [-3.41, -4.938, 22.398], [-1.481, -1.048, 22.354], [-7.375, -3.008, 22.386], [-5.401, 0.944, 22.401], [-4.771, -6.747, 23.401], [-2.788, -2.812, 23.564], [-8.667, -4.795, 23.554], [-6.743, -0.872, 23.491], [-7.508, 1.95, 24.637], [-9.432, -1.965, 24.689], [-3.556, 0.089, 24.659], [-5.548, -3.909, 24.654]]}, "structure_relaxed_in_r2scan": {"lattice_angstrom": [[-7.861, 3.931, 0.0], [-3.93, -7.861, 0.0], [-1.597, -3.526, 42.447]], "species": ["Ga", "Ga", "Ga", "Ga", "Ga", "Ga", "Ga", "Ga", "Y", "Y", "Y", "Y", "P", "P", "P", "P", "P", "Ga", "Ga", "Ga", "Ga", "Y", "Ga", "As", "As", "As", "As", "As", "Ga", "Ga", "Ga", "Ga", "Ga", "P", "P", "P", "P", "P", "Ga", "Ga", "Ga", "Ga", "Ga", "As", "As", "As", "As", "As", "Ga", "Ga", "Ga", "Ga", "Ga", "P", "P", "P", "P", "P", "Ga", "Ga", "Ga", "Ga", "Ga", "As", "As", "As", "As", "As", "Ga", "Ga", "Ga", "Ga", "Ga", "P", "P", "P", "P", "P", "Ga", "Ga", "Ga", "Ga", "Ga", "As", "As", "As", "As", "As", "Ga", "Ga", "Ga", "Ga", "Ga", "P", "P", "P", "P", "P", "Y", "Y", "Ga", "Ga", "Ga", "Ga", "Ga", "As", "As", "As", "As", "Y", "Y", "Y", "Y", "Ga", "Ga", "Ga", "Ga", "Ga", "Ga", "Ga", "Ga", "Y", "Y", "Y", "Y", "Ga", "Ga", "Ga", "Ga", "Ga", "Ga", "Ga", "Ga", "Y", "Y", "Y", "Y", "Ga", "Ga", "Ga", "Ga", "Ga", "Ga", "Ga", "Ga", "Y", "Y", "Y", "Y"], "cartesian_positions_angstrom": [[-2.78, -3.447, -16.604], [-8.636, -5.402, -16.473], [-6.563, -1.491, -16.416], [-4.682, -7.423, -16.409], [-8.121, -3.201, -15.361], [-2.195, -1.352, -15.428], [-4.182, -5.166, -15.412], [-6.028, 0.729, -15.211], [-8.796, -0.365, -14.406], [-6.929, -6.283, -14.211], [-4.809, -2.452, -14.101], [-10.782, -3.978, -14.05], [-7.335, -3.674, -13.158], [-3.273, -5.186, -13.233], [-2.051, -1.962, -13.143], [-5.259, 0.113, -12.897], [-1.531, 0.036, -12.32], [-5.289, -5.122, -11.756], [-7.333, -0.009, -11.766], [-8.692, -3.829, -11.215], [-3.627, 0.088, -11.082], [-2.192, -3.92, -11.026], [-11.322, -3.971, -10.91], [-7.946, -1.889, -9.84], [-3.966, -2.01, -9.864], [-7.875, -5.749, -9.784], [-7.82, 1.782, -9.785], [-3.894, -5.861, -9.626], [-5.926, -1.976, -8.379], [-2.004, -1.924, -8.329], [-5.879, 1.872, -8.295], [-5.92, -5.845, -8.278], [-9.766, -1.952, -8.181], [-9.823, -3.979, -6.947], [-1.964, -3.882, -6.926], [-5.897, -3.895, -6.954], [-5.896, -0.056, -6.95], [-1.972, 0.022, -6.967], [-7.861, -3.931, -5.61], [-7.861, 0.0, -5.61], [-3.93, -3.931, -5.61], [-3.93, 0.0, -5.61], [0.0, 0.0, -5.61], [-7.861, -1.965, -4.171], [-7.861, 1.965, -4.171], [-3.93, -1.965, -4.171], [-3.93, 1.965, -4.171], [-3.93, -5.896, -4.171], [-9.826, -1.965, -2.731], [-1.965, -1.965, -2.731], [-5.896, -1.965, -2.731], [-5.896, 1.965, -2.731], [-5.896, -5.896, -2.731], [-9.826, -3.931, -1.39], [-1.965, -3.931, -1.39], [-5.896, -3.931, -1.39], [-5.896, 0.0, -1.39], [-1.965, 0.0, -1.39], [-7.861, -3.931, -0.048], [-7.861, 0.0, -0.048], [-3.93, -3.931, -0.048], [-3.93, 0.0, -0.048], [0.0, 0.0, -0.048], [-7.861, -1.965, 1.39], [-7.861, 1.965, 1.39], [-3.93, -1.965, 1.39], [-3.93, 1.965, 1.39], [-3.93, -5.896, 1.39], [-9.826, -1.965, 2.83], [-1.965, -1.965, 2.83], [-5.896, -1.965, 2.83], [-5.896, 1.965, 2.83], [-5.896, -5.896, 2.83], [-9.826, -3.931, 4.172], [-1.965, -3.931, 4.172], [-5.896, -3.931, 4.172], [-5.896, 0.0, 4.172], [-1.965, 0.0, 4.172], [-7.861, -3.931, 5.513], [-7.861, 0.0, 5.513], [-3.93, -3.931, 5.513], [-3.93, 0.0, 5.513], [0.0, 0.0, 5.513], [-7.85, -1.957, 6.987], [-7.914, 1.96, 6.948], [-3.992, -1.956, 6.917], [-3.952, 1.968, 6.944], [-3.834, -5.901, 6.939], [-5.849, -5.914, 8.263], [-2.08, -2.023, 8.35], [-5.932, 2.017, 8.362], [-5.893, -1.968, 8.437], [-9.75, -1.948, 8.493], [-1.878, 0.004, 9.671], [-5.825, -3.994, 9.704], [-5.851, 0.036, 9.787], [-9.84, -3.993, 9.893], [-2.052, -3.842, 9.909], [-3.959, -5.982, 10.929], [-7.922, 1.958, 10.9], [-4.055, -2.711, 11.084], [-3.811, 0.749, 10.862], [-7.749, -4.487, 11.045], [-7.239, -0.701, 11.761], [-7.477, -2.928, 12.93], [-4.823, -4.29, 13.041], [-1.597, -0.764, 13.031], [-5.727, 1.168, 13.136], [-9.936, -1.824, 13.066], [-6.882, -5.943, 14.049], [-4.66, -1.663, 14.063], [-8.446, 0.299, 14.24], [-10.631, -4.171, 14.357], [-3.498, -4.952, 15.079], [-7.32, -3.036, 15.376], [-1.64, -0.948, 15.487], [-5.611, 0.987, 15.582], [-2.922, -2.866, 16.41], [-4.792, -6.661, 16.459], [-8.689, -4.738, 16.562], [-6.868, -0.913, 16.554], [-9.568, -1.923, 17.768], [-7.624, 2.039, 17.764], [-5.644, -3.871, 17.787], [-3.654, 0.062, 17.733], [-2.561, -2.98, 18.835], [-4.528, -6.846, 18.892], [-6.449, -1.017, 18.937], [-8.422, -4.936, 18.95], [-3.786, -4.771, 20.048], [-1.842, -0.873, 20.003], [-7.748, -2.817, 20.076], [-5.777, 1.108, 20.068], [-10.505, -3.88, 21.236], [-8.556, 0.038, 21.225], [-6.591, -5.863, 21.236], [-4.605, -1.918, 21.258], [-3.457, -4.925, 22.448], [-1.554, -1.026, 22.419], [-7.396, -3.0, 22.463], [-5.459, 0.963, 22.477], [-4.718, -6.786, 23.488], [-2.739, -2.854, 23.63], [-8.63, -4.812, 23.634], [-6.714, -0.892, 23.586], [-7.532, 1.982, 24.749], [-9.456, -1.94, 24.752], [-3.616, 0.032, 24.76], [-5.56, -3.916, 24.773]]}}], "notes_on_the_results": {"notes": ["in 3 of its 4 cells the two crystals have mixed, so the interface isn't abrupt: the barrier there is that of the mixed layer found, and not of the contact's own crystal and face, and the interface energy includes the heat of that reaction, as far as this thin cell and short search let it go", "the search could add or remove atoms at the chemical potentials given, as if from a reservoir, and the interface energy includes what that gained; had the two crystals been their only source, with pure elements left over or the alloy's proportions shifted, the same cells would give 1.14 J/m², or less if those elements reacted in turn", "along (001) this ordered alloy is a stack of pure planes, and the search tried only three of each face's four endings, so which parent compound's layer meets the contact, and a surplus of up to a plane, may come from that limit or from only a slight preference"]}, "run_times": ["structure search with the learned potential PET-MAD, 4 runs (86 to 149 atoms): 268 to 829 s each on 16 vCPUs (AMD EPYC, Intel Xeon).", "r²SCAN relaxation in our DFT code, 4 runs (86 to 149 atoms): 202 to 390 s each on 16 vCPUs (Intel Xeon).", "r²SCAN single point in our DFT code (119 atoms): 1,178 s on 16 vCPUs (Intel Xeon).", "r²SCAN single point in our DFT code, 2 runs (145 to 149 atoms): 165 to 195 s each on 60 vCPUs (Intel Xeon).", "r²SCAN single point in our DFT code (86 atoms): 151 s on 16 vCPUs (Intel Xeon)."]}